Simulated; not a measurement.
{"formula": "CaCuCrSe3", "space_group": "P2_1/m", "property": "altermagnetism and spin splitting", "method": {"name": "r²SCAN", "program": "dft", "known_error": "Its classing of a given order agreed with a second analysis for all 137 antiferromagnets in our tests, so it is as sure as the calculated order and structure."}, "notes": ["The remaining notes are on the crystal's structure and ground state.", "r²SCAN can choose the wrong magnetic order, or give one to a crystal that really has none."], "caution": "The crystal's structure or ground state is in some doubt; see the notes after the results.", "structure": {"cell": {"a": 7.676, "b": 3.832, "c": 8.618, "beta": 104}, "sites": [["Ca", "2e", 0.1946, 0.25, 0.2567], ["Cu", "2e", 0.0769, 0.25, 0.5842], ["Cr", "2e", 0.6682, 0.25, 0.1569], ["Se", "2e", 0.1137, 0.25, 0.8715], ["Se", "2e", 0.5588, 0.25, 0.854], ["Se", "2e", 0.7426, 0.25, 0.4675]], "relaxed_in": "r²SCAN", "starting_structure": "a calculated one from the Open Quantum Materials Database"}, "values": {"is_altermagnet": false, "largest_spin_moment_within_a_sphere_μB": 2.94}, "ground_state": {"method": "r²SCAN", "program": "dft", "energy_above_hull_meV_per_atom": 64, "magnetic_order": "antiferromagnetic"}, "notes_on_the_results": {"notes": ["In the calculated order, spins are parallel out to 6.60 Å, and opposed in all of the Cr–Cr pairs at 7.07 Å and in all at 7.26 Å. The real crystal's pattern can be another.", "It isn't an altermagnet, since a translation takes one spin's atoms to the other's, which makes the two spins' bands the same at every k-point. None of the orders that were searched is one.", "The remaining notes are on the crystal's structure and ground state.", "Calculated moments can open a gap as narrow as this crystal's in one that is really a metal, as r²SCAN's do in TaSe₂, though a real gap may also be wider."]}}